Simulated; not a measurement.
{"formula": "Cs2Ho2HfS6", "space_group": "C2/m", "property": "effective masses", "method": {"name": "r²SCAN+rVV10 without spin–orbit coupling or phonons, as the bare bands' conductivity masses, averaged over each edge's carriers at 300 K", "program": "Our DFT code and BoltzTraP2 26.3.1", "known_error": "We have no test with 4f electrons in the core, and in our tests against HSE06 with spin–orbit coupling, r²SCAN's mean masses were 8% off for the electrons of 12 semiconductors and 13% off for the holes of nine, which were mostly too light."}, "notes": ["A carrier's mass is the harmonic mean over directions.", "The distance to the next band is the least at one k-point, among the states within 0.1 eV of the edge.", "Real 4f levels, which are left out, can lie within the gap, and then take the place of a band edge.", "Coordinates of k are in the reciprocal axes of the conventional cell.", "The remaining notes are on the crystal's structure and ground state.", "Ho is calculated as trivalent, with its 4f electrons held in the core, so their moment and levels are left out. Its PAW file is pslibrary's, regenerated with an added f projector that was set by agreement with VASP.", "The gap in r²SCAN+rVV10 is usually too narrow, but the 4f levels that are left out, above all Pr's and Tb's, can really lie inside a wide gap, and make the real one narrower still.", "The ground state's values with spin–orbit coupling are our DFT code's without it, plus the changes that VASP finds in r²SCAN, since our DFT code can't add it with our PAW files that hold 4f electrons in the core."], "structure": {"cell": {"a": 6.744, "b": 11.628, "c": 8.482, "beta": 105.94}, "sites": [["Cs", "4g", 0, 0.1696, 0], ["Ho", "4h", 0, 0.3333, 0.5], ["Hf", "2c", 0, 0, 0.5], ["S", "4i", 0.2549, 0, 0.3238], ["S", "8j", 0.22, 0.1578, 0.6775]], "relaxed_in": "r²SCAN+rVV10", "starting_structure": "a calculated one from the Alexandria database"}, "values": {"electron_mass_mₑ": 0.64, "electron_masses_by_direction_mₑ": {"along b": 0.35, "at 17° from [101]": 0.77, "at 3° from [10−1]": 1.7}, "electron_density_of_states_mass_mₑ": 0.79, "effective_density_of_conduction_states_at_300_K_per_cm3": 1.8e+19, "conduction_bottom_at": "zone-boundary point k = (0, 1, 0)", "distance_to_the_next_conduction_band_eV": 0.48, "hole_mass_mₑ": 0.85, "hole_masses_by_direction_mₑ": {"along b": 0.56, "along a": 0.58, "normal to the ab plane": 33}, "hole_density_of_states_mass_mₑ": 2.1, "effective_density_of_valence_states_at_300_K_per_cm3": 7.4e+19, "valence_top_at": "Γ", "distance_to_the_next_valence_band_eV": 0.0}, "ground_state": {"method": "r²SCAN+rVV10", "program": "our DFT code", "energy_above_hull_meV_per_atom": 0, "magnetic_order_without_4f_moments": "none"}, "run_times": {"this_property": ["Our DFT code, r²SCAN+rVV10 single point with band energies, 5 runs (11 atoms, 30 k-points): from 8 s (bands at 55 k-points) to 32 s (bands at 256 k-points) on 16 vCPUs, summing to 1.8 min.", "BoltzTraP2, band interpolation and Boltzmann transport (11 atoms, 6 bands, 567 irreducible k-points): 6 s on 4 vCPUs (AMD EPYC).", "Together these used 28 vCPU-minutes."]}}